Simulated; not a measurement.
{"formula": "CuScSnS3", "space_group": "P2_1/m", "property": "Mössbauer parameters", "of": {"nucleus": "119Sn"}, "method": {"name": "r²SCAN", "program": "dft", "known_error": "In our tests its isomer shifts missed 27 measured ones by 0.12 mm/s on average, and its splittings were typically a quarter off, and too large for tin(II)."}, "notes": ["The parameters are for atoms at rest. Velocities are for the γ ray of 23.87 keV. The splitting has the sign of eQVzz, for the excited level's tabulated quadrupole moment Q of −132 mb (Stone, IAEA, INDC(NDS)-0833, 2021).", "The isomer shift is against CaSnO₃ or SnO₂, from the density at the nucleus by a straight line that is fitted to the measured shifts of 27 sites. How well it ranks similar crystals hasn't been tested.", "Spin–orbit coupling is left out, which can move the gradients at and beside Sn. In our tests it moved some heavy elements' by next to nothing, and Bi's in Bi₂Se₃ by over half.", "Where the asymmetry is near 1, the signs and Vzz's axis say little.", "The remaining notes are on the crystal's structure and ground state.", "r²SCAN puts Cu's and Ag's filled d levels too high, so such a compound's gap is typically 0.6 to 1.1 eV too narrow, and can close."], "structure": {"cell": {"a": 3.849, "b": 9.764, "c": 6.662, "beta": 105.82}, "sites": [["Cu", "2e", 0.4496, 0.25, 0.9434], ["Sc", "2a", 0, 0, 0], ["Sn", "2e", 0.5986, 0.25, 0.5056], ["S", "2e", 0.0596, 0.25, 0.1491], ["S", "4f", 0.3795, 0.0578, 0.7375]], "relaxed_in": "r²SCAN", "starting_structure": "a calculated one from the Alexandria database"}, "values": {"sites": {"Sn": {"isomer_shift_mm_per_s": 3.73, "quadrupole_splitting_mm_per_s": 0.46, "Vzz_1e21_V_per_m2": -4.87, "asymmetry": 0.91, "Vzz_axis": "at 71° to its shortest bond (to S)"}}}, "ground_state": {"method": "r²SCAN", "program": "dft", "energy_above_hull_meV_per_atom": 39, "magnetic_order": "none"}, "notes_on_the_results": {"notes": ["By Löwdin's projections, Sn's valence shell holds 1.87 s and 1.59 p electrons, of which the p orbital along the axis of Vzz holds 0.59 electrons, and the two across it 0.50 each on average. These counts move charge from anions to cations, so they compare only between sites with like neighbours, and to about 0.03 electron. In our tests an imbalance of under 0.2 electron followed the gradient poorly. In a few test crystals an s electron was worth about +3.6 mm/s of shift, and a p electron −0.4."]}, "run_times": {"this_property": ["r²SCAN single point with electric field gradients (12 atoms, 160 k-points): 23 s on 4 vCPUs (AMD EPYC).", "r²SCAN single point (12 atoms, 160 k-points): 31 s on 4 vCPUs (AMD EPYC).", "Together these used 3.6 vCPU-minutes."]}}